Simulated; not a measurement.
{"formula": "HgBr", "space_group": "I4/mmm", "property": "refractive index and optical absorption", "method": {"name": "r²SCAN+rVV10 by independent particles, moved to HSE06's gap, without excitons, local fields, phonons or spin–orbit coupling", "program": "dft", "known_error": "In our tests on three crystals of molecules or rare-gas atoms the refractive index was 6 to 9% too high, partly because their relaxed cells are denser than the measured ones."}, "notes": ["The onsets rest on HSE06's gap, which is too narrow in such crystals, and leave out excitons, which lower a real edge and so take back much of that error, or reverse it. In our two tests, that gap lay 0.3 and 0.4 eV above the measured edge of absorption.", "Coordinates of k are in the reciprocal axes of the conventional cell.", "The remaining notes are on the crystal's structure and ground state.", "In a crystal of molecules, the gap in r²SCAN+rVV10 was typically 35 to 45% narrower than by G₀W₀ in our tests."], "values": {"refractive_index_at_long_wavelengths": 2.41, "electronic_permittivity": 5.79, "refractive_index_at_589_nm": 2.59, "refractive_index_at_589_nm_by_polarisation": {"across c": 2.27, "along c": 3.13}, "birefringence_at_long_wavelengths": 0.661, "birefringence_at_589_nm": 0.867, "abbe_number": 9.5, "onset_of_direct_absorption_at_1_per_μm_eV": 3.42, "onset_above_band_gap_eV": 0.68, "onset_of_direct_absorption_at_10_per_μm_eV": 3.46, "direct_absorption_at_589_nm_per_μm": 0, "efficiency_of_an_ideal_solar_cell_0.5_μm_thick_by_direct_absorption_percent": 1.2}, "measured": ["The measured refractive index is 2.7, for light of 10.6 μm polarised along c, on a single crystal (quoted by Zhao et al., Materials, 2024).", "The measured refractive index is 2.03, for light of 10.6 μm polarised in the basal plane, on a single crystal (quoted by Zhao et al., Materials, 2024).", "An index that is measured with visible or near-infrared light lies above its long-wavelength limit, and the more so the nearer the light is to the gap.", "Measured: refractive index 2.12 (at 632.8 nm, in the basal plane).", "Measured: refractive index 2.98 (β, tetragonal, along c).", "Measured: refractive index 2.12 (β, tetragonal, in the basal plane).", "Measured: refractive index 2.98 (at 632.8 nm, along c).", "Measured: refractive index 2.9818 (at 632.8 nm, along c, Brewster angle)."], "structure": {"cell": {"a": 4.605, "c": 11.262}, "sites": [["Hg", "4e", 0, 0, 0.1144], ["Br", "4e", 0, 0, 0.344]], "relaxed_in": "r²SCAN+rVV10", "starting_structure": "a measured one from the Crystallography Open Database"}, "ground_state": {"method": "r²SCAN+rVV10", "program": "dft", "energy_above_hull_meV_per_atom": 0, "magnetic_order": "none"}, "notes_on_the_results": {"notes": ["Every transition is moved up by 0.52 eV, which makes the least direct gap 3.42 eV, as in HSE06. The band gap in HSE06 is 2.73 eV, and without phonons nothing is absorbed between the two.", "The transition across r²SCAN+rVV10's least direct gap, at a point near k = (0.02, 0.02, 0.69), is allowed: its Kane energy 2|p|²/m is 7.01 eV, as a mean over polarisations (0.01 across c and 21 along c).", "The polarisations' onsets lie close together: their spread, from where one reaches 1 per μm to where all do, is 0.06 eV.", "Up to 10 eV, the mean ε₂, smoothed by 0.1 eV, has peaks of 9.4 at 3.9 eV, 10 at 4.5 eV and 3.8 at 8.0 eV.", "Sunlight (AM1.5G) offers 3.7 mA/cm² above the band gap of 2.73 eV, of which a film 500 nm thick on a mirror, with no reflection at its front, absorbs 0.6 by direct transitions. With only the radiative loss of a perfect absorber with that gap, a film's efficiency would be 1.2%. With so indirect a gap a real film also absorbs with a phonon's help, as silicon does, and could be far more efficient."]}, "run_times": {"this_property": ["HSE06 single point with band energies (4 atoms, 75 k-points, bands at 7 k-points): 12 s on 16 vCPUs (Intel Xeon).", "r²SCAN+rVV10 single point with independent-particle optics (4 atoms, 147 k-points, 49 bands, k·p interpolation between the k-points): 33 s on 4 vCPUs (Intel Xeon).", "r²SCAN+rVV10 single point with independent-particle optics (4 atoms, 147 k-points, 1 k-point for the optics, 10 empty bands): 16 s on 4 vCPUs (Intel Xeon).", "Together these used 6.5 vCPU-minutes."]}}